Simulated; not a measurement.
{"formula": "KAgAl2Cl8", "space_group": "R-3", "property": "effective masses", "method": {"name": "r²SCAN+rVV10 without spin–orbit coupling or phonons, as the bare bands' conductivity masses, averaged over each edge's carriers at 300 K", "program": "The DFT code and BoltzTraP2 26.3.1", "known_error": "We have no test on bands as narrow as its holes', whose masses depend strongly on the functional, and whose real carriers often hop as small polarons, while in our tests the electrons' masses of 12 semiconductors were 8% off HSE06's."}, "notes": ["A carrier's mass is the harmonic mean over directions.", "The distance to the next band is the least at one k-point, among the states within 0.1 eV of the edge.", "Values are capped at 50 mₑ. A heavier mass is only rough, and the interpolation's noise can make it far too light.", "Coordinates of k are in the reciprocal axes of the conventional cell.", "The remaining notes are on the crystal's structure and ground state.", "r²SCAN+rVV10 puts Cu's and Ag's filled d levels too high, so such a compound's gap is typically 1 to 2 eV too narrow, and can close."], "values": {"electron_mass_mₑ": 0.49, "electron_masses_by_direction_mₑ": {"in the ab plane": 0.47, "along c": 0.55}, "electron_density_of_states_mass_mₑ": 0.48, "effective_density_of_conduction_states_at_300_K_per_cm3": 8.3e+18, "conduction_bottom_at": "Γ", "distance_to_the_next_conduction_band_eV": 1.82, "hole_mass_mₑ": 7.6, "hole_masses_by_direction_mₑ": {"in the ab plane": 5.3, "along c": "over 50"}, "hole_density_of_states_mass_mₑ": 12, "effective_density_of_valence_states_at_300_K_per_cm3": 1.1e+21, "valence_top_at": "zone-boundary point k = (0.5, 0, 0.5)", "distance_to_the_next_valence_band_eV": 0.0}, "structure": {"cell": {"a": 6.294, "c": 26.653}, "sites": [["K", "3a", 0, 0, 0], ["Ag", "3b", 0, 0, 0.5], ["Al", "6c", 0, 0, 0.2514], ["Cl", "6c", 0, 0, 0.3317], ["Cl", "18f", -0.0023, 0.3541, 0.44]], "relaxed_in": "r²SCAN+rVV10", "starting_structure": "a calculated one from the Alexandria database"}, "ground_state": {"method": "r²SCAN+rVV10", "program": "dft", "energy_above_hull_meV_per_atom": 4, "magnetic_order": "none"}, "notes_on_the_results": {"notes": ["Holes, whose edge lies at the zone-boundary point k = (0.5, 0, 0.5): 5.28 mₑ in the ab plane and 71 along c, with a harmonic mean of 7.63. Their density-of-states mass, with all bands and valleys, is 12.1 mₑ. At the edge's own wavevector, the next band lies 0.22 eV lower. Among the states within 0.1 eV of the edge, that vertical distance falls to zero."]}, "run_times": {"this_property": ["r²SCAN+rVV10 single point with band energies, 5 runs (12 atoms, 32 k-points): from 6 s (bands at 114 k-points) to 17 s (bands at 231 k-points) on 16 vCPUs, summing to 49 s.", "BoltzTraP2, band interpolation and Boltzmann transport (12 atoms, 3 bands, 340 irreducible k-points): 3 s on 4 vCPUs (Intel Xeon).", "Together these used 13 vCPU-minutes."]}}